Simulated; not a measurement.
{"formula": "K4Sn9", "space_group": "P2_1/c", "property": "electric field gradients and quadrupole couplings", "method": {"name": "r²SCAN", "program": "dft", "known_error": "In our tests on 74 crystals, 83 quadrupole couplings of various elements lay typically 10% from the measured ones, and within 25% four times in five, though small ones can be far off."}, "notes": ["The gradients are for atoms at rest. Vzz is the tensor's principal value of largest size. A coupling is the size of eQVzz/h, for the isotope's tabulated quadrupole moment Q (Stone, IAEA, INDC(NDS)-0833, 2021). A site's number counts its element's sites in the structure's order.", "Spin–orbit coupling is left out, which can move the gradients at and beside Sn. In our tests it moved some heavy elements' by next to nothing, and Bi's in Bi₂Se₃ by over half.", "The remaining notes are on the crystal's structure and ground state.", "The gap in r²SCAN is typically 20 to 30% too narrow, by our tests."], "caution": "Some of these results are doubtful; see the notes after them.", "values": {"sites": {"K1": {"Vzz_1e21_V_per_m2": 0.85, "asymmetry": 0.68, "Vzz_axis": "at 60° to its shortest bond (to Sn)", "isotope": "39K", "quadrupole_coupling_size_MHz": 1.24, "highest_NQR_line_MHz": 0.665}, "K2": {"Vzz_1e21_V_per_m2": 0.63, "asymmetry": 0.61, "Vzz_axis": "at 74° to its shortest bond (to Sn)", "isotope": "39K", "quadrupole_coupling_size_MHz": 0.914, "highest_NQR_line_MHz": 0.484}, "K3": {"Vzz_1e21_V_per_m2": 0.66, "asymmetry": 0.76, "Vzz_axis": "at 88° to its shortest bond (to Sn)", "isotope": "39K", "quadrupole_coupling_size_MHz": 0.956, "highest_NQR_line_MHz": 0.522}, "K4": {"Vzz_1e21_V_per_m2": 1.44, "asymmetry": 0.86, "Vzz_axis": "at 88° to its shortest bond (to Sn)", "isotope": "39K", "quadrupole_coupling_size_MHz": 2.1, "highest_NQR_line_MHz": 1.17}, "Sn1": {"Vzz_1e21_V_per_m2": -9.52, "asymmetry": 0.77}, "Sn2": {"Vzz_1e21_V_per_m2": -9.42, "asymmetry": 0.14}, "Sn3": {"Vzz_1e21_V_per_m2": -9.86, "asymmetry": 0.95}, "Sn4": {"Vzz_1e21_V_per_m2": -10.8, "asymmetry": 0.11}, "Sn5": {"Vzz_1e21_V_per_m2": -6.23, "asymmetry": 0.44}, "Sn6": {"Vzz_1e21_V_per_m2": 9.72, "asymmetry": 0.59}, "Sn7": {"Vzz_1e21_V_per_m2": -12.2, "asymmetry": 0.02}, "Sn8": {"Vzz_1e21_V_per_m2": -8.6, "asymmetry": 0.27}, "Sn9": {"Vzz_1e21_V_per_m2": -10.8, "asymmetry": 0.8}}}, "structure": {"cell": {"a": 14.457, "b": 8.478, "c": 16.472, "beta": 94.58}, "sites": [["K", "4e", 0.013, 0.0622, 0.3843], ["K", "4e", 0.1113, 0.0331, 0.1399], ["K", "4e", 0.338, 0.0724, 0.5459], ["K", "4e", 0.4243, 0.0688, 0.2358], ["Sn", "4e", 0.1095, 0.6822, 0.2957], ["Sn", "4e", 0.1461, 0.7364, 0.4725], ["Sn", "4e", 0.1675, 0.1026, 0.9242], ["Sn", "4e", 0.2066, 0.1103, 0.7509], ["Sn", "4e", 0.246, 0.5761, 0.8518], ["Sn", "4e", 0.3194, 0.6785, 0.2422], ["Sn", "4e", 0.3209, 0.5623, 0.5264], ["Sn", "4e", 0.3725, 0.0971, 0.8725], ["Sn", "4e", 0.4203, 0.7434, 0.4053]], "relaxed_in": "r²SCAN", "starting_structure": "a measured one from the Crystallography Open Database"}, "ground_state": {"method": "r²SCAN", "program": "dft", "energy_above_hull_meV_per_atom": 0, "magnetic_order": "none"}, "notes_on_the_results": {"notes": ["Where the asymmetry is near 1, Vzz's sign and axis say little."]}, "run_times": {"this_property": ["r²SCAN single point with electric field gradients (52 atoms, 24 k-points): 58 s on 16 vCPUs (Intel Xeon)."]}}